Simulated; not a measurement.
{"material": "amorphous Si₉₀C₁₀ at 2.368 g/cm³", "nominal_atomic_percent": {"C": 10.0, "Si": 90.0}, "how_its_cells_were_made": "Learned potentials (NEPs) cooled 6 melts of about 100 atoms (starting temperature 2600 to 3100 K) at 6 to 27 K/ps, at the stated density. Of several coolings of each, the amorphous one of lowest energy was annealed by the learned potential PET-MAD. The amorphous ones were 2 from NEP89 and 4 from the NEP fitted to PBEsol. VASP, in r²SCAN+rVV10 without spin, then relaxed each glass's atoms at 0 K. Springs hindered gas molecules from forming while it was hot. The density is an input. So fast a quench leaves far more dangling bonds than a real film has, and the composition may really crystallise or unmix.", "cell": "Number 6 of 6. One cell's values scatter about the glass's.", "atoms_in_the_cell": {"C": 10, "Si": 90}, "structure": {"method": "A learned potential's quench, last relaxed in r²SCAN+rVV10 by our DFT code.", "cubic_cell_side_angstrom": 12.291, "positions_angstrom": {"C": [[8.42, 5.73, 6.54], [9.79, 5.66, 6.67], [6.33, 8.05, 5.92], [5.42, 4.99, 6.59], [5.84, 7.48, 8.65], [1.94, 9.51, 7.76], [9.46, 7.86, 4.69], [3.85, 10.04, 5.1], [2.95, 9.6, 3.82], [3.33, 7.18, 6.44]], "Si": [[5.37, 1.53, 2.48], [5.15, 6.86, 6.93], [7.69, 1.94, 2.51], [4.68, 1.86, 0.25], [10.1, 10.76, 10.87], [4.1, 4.07, 7.61], [1.05, 9.16, 4.38], [8.33, 1.33, 0.31], [7.96, 2.38, 7.72], [5.33, 4.05, 12.22], [10.99, 0.19, 4.12], [10.28, 8.47, 11.21], [6.44, 0.78, 11.32], [8.66, 11.09, 9.16], [0.19, 4.7, 9.98], [10.48, 5.19, 8.47], [0.59, 10.76, 7.6], [7.39, 11.7, 5.71], [10.6, 6.34, 5.06], [10.91, 5.87, 1.14], [11.32, 4.02, 12.04], [2.41, 0.93, 3.91], [4.65, 1.87, 8.19], [10.43, 4.87, 3.2], [6.53, 10.99, 10.04], [7.8, 7.04, 5.22], [9.8, 8.69, 2.97], [3.64, 7.93, 2.89], [4.09, 4.64, 10.1], [1.95, 4.47, 4.43], [9.17, 3.22, 11.47], [6.05, 9.24, 11.51], [12.13, 8.94, 2.41], [11.79, 10.64, 5.44], [2.73, 6.63, 1.07], [2.41, 2.74, 0.26], [9.03, 9.04, 8.0], [3.31, 6.66, 10.97], [3.3, 6.39, 4.64], [10.37, 8.89, 6.05], [6.51, 2.17, 9.49], [1.03, 10.64, 11.32], [0.12, 7.54, 5.93], [11.12, 1.31, 8.4], [5.37, 10.77, 8.04], [8.63, 0.28, 3.91], [0.07, 3.58, 3.32], [1.86, 4.24, 6.8], [2.75, 1.12, 9.32], [5.95, 7.59, 2.13], [1.71, 6.58, 7.39], [9.31, 7.6, 0.87], [9.69, 11.79, 0.64], [0.49, 7.24, 0.94], [4.93, 11.53, 2.05], [6.71, 8.84, 7.61], [0.24, 2.5, 1.21], [0.73, 10.89, 1.36], [6.81, 5.84, 3.52], [9.39, 7.17, 9.44], [4.64, 8.25, 9.92], [1.33, 6.75, 9.76], [8.2, 4.25, 2.49], [4.87, 11.17, 12.03], [11.58, 0.34, 1.79], [5.06, 4.83, 4.71], [2.67, 11.17, 2.69], [8.64, 10.67, 2.47], [7.12, 7.14, 0.03], [3.34, 9.91, 8.9], [3.49, 11.95, 5.58], [3.06, 11.49, 10.61], [6.5, 4.47, 9.67], [0.33, 8.35, 11.14], [11.91, 11.6, 9.62], [3.78, 3.08, 3.54], [2.13, 3.22, 10.26], [7.11, 4.57, 7.31], [7.59, 4.71, 0.18], [2.92, 8.99, 6.36], [0.56, 2.22, 6.97], [1.91, 0.35, 7.28], [5.84, 9.65, 4.98], [3.58, 4.44, 1.49], [7.08, 6.69, 9.9], [6.45, 9.82, 2.69], [5.44, 0.34, 6.61], [9.01, 0.29, 7.39], [0.27, 1.76, 4.72], [9.64, 3.08, 9.15]]}}, "density": {"method": "It's an input.", "g_per_cm3": 2.37}, "pressure": {"method": "The static pressure at that density, in r²SCAN+rVV10 by our DFT code.", "known_error": "It was within 1.5 GPa of VASP's in 19 films. It depends on the quench, and isn't a prediction of a deposited film's stress.", "gpa": -1.6}, "thermal_conductivity": {"method": "Calculated by the harmonic theory of Allen and Feldman, in r²SCAN+rVV10 without spin, by our plane-wave PAW DFT code. That relaxed the cell's atoms again at its volume, to 0.003 eV/Å, and found its force constants by perturbation theory, at 500 eV and the k-point (¼, ¼, ¼). They were interpolated to 4×4×4 wavevectors. The long-ranged forces of the Born charges are left out in this cell, where the filled and empty levels at that k-point, which may be a defect's, lie within 0.5 eV, and the levels there are smeared by 0.05 eV. A mode's diffusivity sums its couplings to the others by the heat flux, and we gave that sum's delta function a Gaussian's standard deviation of 1.2 meV, which is four spacings of the lower half of the modes. The modes have Bose–Einstein statistics, and the structure is frozen at every temperature. Anharmonicity, the long free paths of sound waves, any electrons' heat and a film's interfaces are left out.", "known_error": "It failed its check, and can read far too low. For 17 films of silicon nitride, silicon and carbon at room temperature, it gave a median 0.7 of the measured value, and 0.4 to 1.0 for eight in ten. It told them apart no better than one constant does. Hydrogenated silicon came out at a third of the measured value, and a bulk diamond-like carbon at under a tenth. Three carbon films read 0.8 to 1.5 at room temperature, and 0.4 to 0.9 at 100 K.", "cautions": ["Some of these results are doubtful; see the notes after them."], "at_300_k_w_per_m_k": 0.778, "along_x_y_and_z_at_300_k_w_per_m_k": [0.817, 0.783, 0.733], "by_temperature_w_per_m_k": {"100 K": 0.451, "150 K": 0.604, "200 K": 0.692, "250 K": 0.745, "300 K": 0.778, "400 K": 0.814, "500 K": 0.832, "600 K": 0.843}, "notes_on_the_results": {"cautions": ["In this cell, halving or doubling the Gaussian changes the value at 300 K by 14%.", "In this cell, halving or doubling the Gaussian changes the value at 100 K by 21%."]}}, "run_times": ["r²SCAN+rVV10 relaxation, perturbation theory and Allen–Feldman sums in our DFT code (100 atoms): 699 s on 16 vCPUs (AMD EPYC)."]}